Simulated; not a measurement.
{"series": "Ions by the loss of NH3 from MH2(NH3), in the gas", "what_changes": "the central atom, M", "about": "These values are gathered from the members' own records, and the series may have further members that aren't given here. A pair of members is compared in the methods that have both. The methods disagree on it if two put it in opposite orders, each by more than any stated margin, and it's otherwise too close to tell if one is within that margin. Signs are counted likewise. A percentage is null where the mean size is within the margin. Agreement between methods doesn't show that they're right.", "quantities": [{"quantity": "the threshold at 0 K of dissociative ionisation, in eV", "methods_and_checks": ["A threshold is the least energy that an electron has to bring for the parts at rest, with no barrier or resonance calculated, and a negative one means that the step gives out energy. Single points in PySCF, in a triple-zeta basis with diffuse functions (quadruple zeta for CCSD(T)), on ωB97X-D3(BJ) structures, with a shared spin–orbit shift and, unless the value is vertical, zero-point energy. A member may never have been made. Each ion has the lowest form that any start reached. Other isomers weren't searched for, and may lie lower. The check that follows covers only the members that are marked as within it. On 16 measured thresholds of dissociative ionisation (of halomethanes, three hydrides and three carbonyls), ωB97M-V is off by a mean of 0.25 eV (2.1%), which passes the limit of 3% that was set beforehand, as do its trends."], "members": [{"member": "e⁻ + BH2(NH3) → BH2⁺ + NH3 + 2 e⁻", "ωB97M-V": 9.45, "PBE0-D3(BJ)": 9.87, "r²SCAN-D4": 9.96, "B2GP-PLYP-D3(BJ)": 9.44, "CCSD(T)": 9.49}, {"member": "e⁻ + AlH2(NH3) → AlH2⁺ + NH3 + 2 e⁻", "ωB97M-V": 7.89, "PBE0-D3(BJ)": 8.23, "r²SCAN-D4": 8.32, "B2GP-PLYP-D3(BJ)": 8.01, "CCSD(T)": 8.08}, {"member": "e⁻ + GaH2(NH3) → GaH2⁺ + NH3 + 2 e⁻", "ωB97M-V": 7.62, "PBE0-D3(BJ)": 7.76, "r²SCAN-D4": 7.92, "B2GP-PLYP-D3(BJ)": 7.65, "CCSD(T)": 7.7}, {"member": "e⁻ + InH2(NH3) → InH2⁺ + NH3 + 2 e⁻", "ωB97M-V": 7.24, "PBE0-D3(BJ)": 7.3, "r²SCAN-D4": 7.42, "B2GP-PLYP-D3(BJ)": 7.23, "CCSD(T)": 7.27}, {"member": "e⁻ + GeH2(NH3) → GeH2⁺ (as loosely held pieces) + NH3 + 2 e⁻", "note": "GeH2⁺ has 2 stretched or broken Ge–H bonds (2.19 Å) and 1 new H–H contact at a bonding distance (0.77 Å). Without the long bonds, its pieces are Ge (Hirshfeld charge +0.82) and H2 (Hirshfeld charge +0.18). So this value isn't comparable with an intact ion's.", "ωB97M-V": 9.62, "PBE0-D3(BJ)": 9.78, "r²SCAN-D4": 9.92, "B2GP-PLYP-D3(BJ)": 9.66, "CCSD(T)": 9.76}, {"member": "e⁻ + SnH2(NH3) → SnH2⁺ (as loosely held pieces) + NH3 + 2 e⁻", "note": "SnH2⁺ has 2 stretched or broken Sn–H bonds (2.47 Å) and 1 new H–H contact at a bonding distance (0.76 Å). Without the long bonds, its pieces are Sn (Hirshfeld charge +0.86) and H2 (Hirshfeld charge +0.14). So this value isn't comparable with an intact ion's.", "ωB97M-V": 8.51, "PBE0-D3(BJ)": 8.6, "r²SCAN-D4": 8.7, "B2GP-PLYP-D3(BJ)": 8.43, "CCSD(T)": 8.53}], "agreement": {"margin": 0.05, "all methods": {"on_each_member's_sign": {"agree": 6, "disagree": 0}, "on_each_pair's_order": {"agree": 14, "disagree": 1}}, "PBE0-D3(BJ) against ωB97M-V": {"on_each_member's_sign": {"agree": 6, "disagree": 0}, "on_each_pair's_order": {"agree": 14, "disagree": 1}, "mean_difference": 0.202, "mean_absolute_difference_as_percent_of_the_mean_size": 2.4, "mean_absolute_difference_in_changes_between_members_as_percent_of_their_mean_size": 14.3}, "r²SCAN-D4 against ωB97M-V": {"on_each_member's_sign": {"agree": 6, "disagree": 0}, "on_each_pair's_order": {"agree": 14, "disagree": 0, "too_close_to_tell": 1}, "mean_difference": 0.318, "mean_absolute_difference_as_percent_of_the_mean_size": 3.8, "mean_absolute_difference_in_changes_between_members_as_percent_of_their_mean_size": 13.2}, "B2GP-PLYP-D3(BJ) against ωB97M-V": {"on_each_member's_sign": {"agree": 6, "disagree": 0}, "on_each_pair's_order": {"agree": 15, "disagree": 0}, "mean_difference": 0.015, "mean_absolute_difference_as_percent_of_the_mean_size": 0.6, "mean_absolute_difference_in_changes_between_members_as_percent_of_their_mean_size": 6.6}, "CCSD(T) against ωB97M-V": {"on_each_member's_sign": {"agree": 6, "disagree": 0}, "on_each_pair's_order": {"agree": 15, "disagree": 0}, "mean_difference": 0.0833, "mean_absolute_difference_as_percent_of_the_mean_size": 1.0, "mean_absolute_difference_in_changes_between_members_as_percent_of_their_mean_size": 6.8}}}, {"quantity": "the threshold at 0 K of dissociative attachment, with the electron on what remains, in eV", "methods_and_checks": ["A threshold is the least energy that an electron has to bring for the parts at rest, with no barrier or resonance calculated, and a negative one means that the step gives out energy. Single points in PySCF, in a triple-zeta basis with diffuse functions (quadruple zeta for CCSD(T)), on ωB97X-D3(BJ) structures, with a shared spin–orbit shift and, unless the value is vertical, zero-point energy. A member may never have been made. Each ion has the lowest form that any start reached. Other isomers weren't searched for, and may lie lower. Thresholds of attachment aren't checked against measurements."], "members": [{"member": "e⁻ + BH2(NH3) → BH2⁻ + NH3", "note": "The singlet of BH2⁻ lies too close to its triplet to be sure of its spin.", "ωB97M-V": 1.03, "PBE0-D3(BJ)": 1.04, "r²SCAN-D4": 0.92, "B2GP-PLYP-D3(BJ)": 1.09, "CCSD(T)": 1.02}, {"member": "e⁻ + AlH2(NH3) → AlH2⁻ + NH3", "ωB97M-V": -0.19, "PBE0-D3(BJ)": 0.02, "r²SCAN-D4": 0.1, "B2GP-PLYP-D3(BJ)": 0.02, "CCSD(T)": -0.13}, {"member": "e⁻ + GaH2(NH3) → GaH2⁻ + NH3", "ωB97M-V": -0.52, "PBE0-D3(BJ)": -0.4, "r²SCAN-D4": -0.34, "B2GP-PLYP-D3(BJ)": -0.38, "CCSD(T)": -0.49}, {"member": "e⁻ + InH2(NH3) → InH2⁻ + NH3", "ωB97M-V": -0.78, "PBE0-D3(BJ)": -0.73, "r²SCAN-D4": -0.69, "B2GP-PLYP-D3(BJ)": -0.74, "CCSD(T)": -0.82}, {"member": "e⁻ + GeH2(NH3) → GeH2⁻ + NH3", "ωB97M-V": -0.13, "PBE0-D3(BJ)": -0.18, "r²SCAN-D4": -0.27, "B2GP-PLYP-D3(BJ)": -0.11, "CCSD(T)": -0.19}, {"member": "e⁻ + SnH2(NH3) → SnH2⁻ + NH3", "ωB97M-V": -0.34, "PBE0-D3(BJ)": -0.39, "r²SCAN-D4": -0.46, "B2GP-PLYP-D3(BJ)": -0.31, "CCSD(T)": -0.39}], "agreement": {"margin": 0.05, "all methods": {"on_each_member's_sign": {"agree": 5, "disagree": 1}, "on_each_pair's_order": {"agree": 13, "disagree": 2}}, "PBE0-D3(BJ) against ωB97M-V": {"on_each_member's_sign": {"agree": 5, "disagree": 0, "too_close_to_tell": 1}, "on_each_pair's_order": {"agree": 13, "disagree": 1, "too_close_to_tell": 1}, "mean_difference": 0.0483, "mean_absolute_difference_as_percent_of_the_mean_size": 16.4, "mean_absolute_difference_in_changes_between_members_as_percent_of_their_mean_size": 17.8}, "r²SCAN-D4 against ωB97M-V": {"on_each_member's_sign": {"agree": 5, "disagree": 1}, "on_each_pair's_order": {"agree": 13, "disagree": 2}, "mean_difference": 0.0317, "mean_absolute_difference_as_percent_of_the_mean_size": 31.1, "mean_absolute_difference_in_changes_between_members_as_percent_of_their_mean_size": 31.3}, "B2GP-PLYP-D3(BJ) against ωB97M-V": {"on_each_member's_sign": {"agree": 5, "disagree": 0, "too_close_to_tell": 1}, "on_each_pair's_order": {"agree": 14, "disagree": 1}, "mean_difference": 0.0833, "mean_absolute_difference_as_percent_of_the_mean_size": 16.7, "mean_absolute_difference_in_changes_between_members_as_percent_of_their_mean_size": 12.5}, "CCSD(T) against ωB97M-V": {"on_each_member's_sign": {"agree": 6, "disagree": 0}, "on_each_pair's_order": {"agree": 14, "disagree": 1}, "mean_difference": -0.0117, "mean_absolute_difference_as_percent_of_the_mean_size": 8.4, "mean_absolute_difference_in_changes_between_members_as_percent_of_their_mean_size": 8.4}}}]}